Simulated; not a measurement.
{"formula": "Hf2CoCuGe2", "space_group": "P3m1", "property": "electric field gradients and quadrupole couplings", "method": {"name": "r²SCAN", "program": "dft", "known_error": "In our tests on 74 crystals, 83 quadrupole couplings of various elements lay typically 10% from the measured ones, and within 25% four times in five, though small ones can be far off."}, "notes": ["The gradients are for atoms at rest. Vzz is the tensor's principal value of largest size. A coupling is the size of eQVzz/h, for the isotope's tabulated quadrupole moment Q (Stone, IAEA, INDC(NDS)-0833, 2021). A site's number counts its element's sites in the structure's order.", "Spin–orbit coupling is left out, which can move the gradients at and beside Hf. In our tests it moved some heavy elements' by next to nothing, and Bi's in Bi₂Se₃ by over half.", "The remaining notes are on the crystal's structure and ground state.", "r²SCAN puts the magnetic metals Cr, Fe and Co too low in energy beside many of their compounds, so one that has been made can seem unstable, most of all where that element is among its competing phases."], "values": {"sites": {"Hf1": {"Vzz_1e21_V_per_m2": -1.98, "asymmetry": 0.0, "isotope": "177Hf", "quadrupole_coupling_size_MHz": 161, "highest_NQR_line_MHz": 34.5}, "Hf2": {"Vzz_1e21_V_per_m2": -12.3, "asymmetry": 0.0, "isotope": "177Hf", "quadrupole_coupling_size_MHz": 1004, "highest_NQR_line_MHz": 215}, "Co": {"Vzz_1e21_V_per_m2": 0.44, "asymmetry": 0.0, "isotope": "59Co", "quadrupole_coupling_size_MHz": 4.42, "highest_NQR_line_MHz": 0.948}, "Cu": {"Vzz_1e21_V_per_m2": 1.25, "asymmetry": 0.0, "Vzz_axis": "along c (towards a neighbouring Ge)", "isotope": "63Cu", "quadrupole_coupling_size_MHz": 6.67, "highest_NQR_line_MHz": 3.34}, "Ge1": {"Vzz_1e21_V_per_m2": 2.05, "asymmetry": 0.0, "isotope": "73Ge", "quadrupole_coupling_size_MHz": 9.71, "highest_NQR_line_MHz": 1.62}, "Ge2": {"Vzz_1e21_V_per_m2": 8.65, "asymmetry": 0.0, "isotope": "73Ge", "quadrupole_coupling_size_MHz": 41.0, "highest_NQR_line_MHz": 6.83}}}, "structure": {"cell": {"a": 4.09, "c": 6.483}, "sites": [["Hf", "1a", 0, 0, 0], ["Hf", "1a", 0, 0, 0.4819], ["Co", "1b", "1/3", "2/3", 0.1553], ["Cu", "1c", "2/3", "1/3", 0.6715], ["Ge", "1b", "1/3", "2/3", 0.7639], ["Ge", "1c", "2/3", "1/3", 0.2512]], "relaxed_in": "r²SCAN", "starting_structure": "a calculated one, made by putting other elements into a structure from the Materials Project or the Crystallography Open Database and relaxing it with the learned potential PET-OMat"}, "ground_state": {"method": "r²SCAN", "program": "dft", "energy_above_hull_meV_per_atom": 13, "magnetic_order": "none"}, "notes_on_the_results": {"notes": ["By Löwdin's projections, Cu's d orbitals hold 9.66 electrons, and dxy + dx²−y² − (dxz + dyz)/2 − dz² is −0.05, with z along the axis of Vzz. These counts move charge from anions to cations, so they compare only between sites with like neighbours, and to about 0.03 electron. A positive imbalance makes Vzz more positive, but uneven p orbitals, which aren't counted, often outweigh it.", "At Hf1, Hf2, Co, Ge1 and Ge2, a coarser mesh of k-points may change the gradient by up to a quarter, or by 0.04 × 10²¹ V/m² where it is small."]}, "run_times": {"this_property": ["r²SCAN single point with electric field gradients (6 atoms, 5,200 k-points): 41 s on 16 vCPUs (AMD EPYC).", "r²SCAN single point with electric field gradients (6 atoms, 2,304 k-points): 78 s on 4 vCPUs (AMD EPYC).", "r²SCAN single point (6 atoms, 1,125 k-points): 67 s on 4 vCPUs (Intel Xeon).", "Together these used 21 vCPU-minutes."]}}